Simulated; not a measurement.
{"formula": "PbS2", "space_group": "I4/mcm", "property": "spin–orbit splittings at the band edges", "method": {"name": "r²SCAN with spin–orbit coupling", "program": "dft", "known_error": "In our tests on 11 semiconductors with no atom heavier than tellurium, r²SCAN's split-off energies were typically 5% under the measured ones (in Carrier and Wei, arXiv:cond-mat/0403409), while its gaps are usually too narrow, and its spin splittings have had only one test against measurement (Sakano et al., arXiv:1205.3005)."}, "notes": ["The bands, and so the gap, were made self-consistent with spin–orbit coupling, with no atom moved.", "The remaining notes are on the crystal's structure and ground state.", "Without spin–orbit coupling, the gap in r²SCAN of a compound of Pb, Bi or Po can be far wider than the real one, as it is in PbTe and Bi₂Te₃.", "With spin–orbit coupling a gap in r²SCAN is usually too narrow, so it needn't be nearer the real one than the gap without."], "values": {"r²SCAN_gap_without_the_coupling_eV": 0.28, "r²SCAN_gap_with_the_coupling_eV": 0.0}, "structure": {"cell": {"a": 6.153, "c": 7.552}, "sites": [["Pb", "4a", 0, 0, 0.25], ["S", "8h", 0.1194, 0.6194, 0]], "relaxed_in": "r²SCAN", "starting_structure": "a calculated one from the Materials Project"}, "ground_state": {"method": "r²SCAN", "program": "dft", "energy_above_hull_meV_per_atom": 45, "magnetic_order": "none"}, "notes_on_the_results": {"notes": ["With the coupling any gap is under 0.05 eV in this functional, so there are no band edges to tell of.", "HSE06 with the coupling keeps a gap, of 0.25 eV."]}, "run_times": {"this_property": ["r²SCAN+SOC single point with band energies (6 atoms, 5×5×5 k-mesh, with a search for the band edges over many further k-points): 5 s on 16 vCPUs (AMD EPYC)."]}}